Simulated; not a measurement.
{"material": "Ir(111) on YVO₄(110) (zircon structure)", "family": "metal films on oxides and halides", "design": {"metal": "Ir(111)", "substrate": "YVO4(110)"}, "interface": "Ir(111) on YVO₄(110) (zircon structure)", "metal_structure": "fcc", "model": "A clean film on a clean face, at 0 K. It is strained to a common cell with at least six of its atoms to a layer, and never to a smaller one or a multiple of that, even where the two lattices match, so it usually meets the face at many different sites. The work of adhesion is the work to part them, or twice the metal's surface energy if that is less. The contact angle follows from it by the Young–Dupré equation.", "method": "r²SCAN+rVV10 with PAW at 450 eV, in the DFT code. The learned potential PET-MAD searched for the face's reconstruction and the film's placing, and DFT relaxed the lowest that it found, with the ceramic's lower half held and the film's outer layers rigid. There is no dipole correction. Each material's crystal and surface energy, and an insulator's band edges, were calculated once beforehand, and aren't among this design's timed runs.", "check_against_measurements": {"summary": "The work of adhesion was compared with published wetting, mostly read at second hand (Harding 1970, Ogino 1973, Li 1992, Gladkikh 2015, and others). Nearly all is of liquid drops, whose works were divided by 0.78, the median ratio of the liquids' measured tensions to the calculated surface energies. On 46 pairs, changes were 0.73 J/m² off, against 0.84 for predicting none, but changes of substrate alone were no better than predicting none, and Fe, Co and Ni on silica came out about 1 J/m² too low. So the least change is supported only for a change of metal. A single contact angle, fitted to all pairs, does better, at 0.60. Pairs that reacted in the laboratory were left out, though some are allowed here, such as Ti on MgO. The angle was not scored, and the height and the barrier are unchecked. Three pairs that were found later, on Y₂O₃ and BaTiO₃, were missed by 0.4 to 0.6 J/m², and leave those figures nearly as they are. Only 16 of the listed crystals were compared, so the rest are unchecked, as are films of Sb, Bi and compounds.", "properties": {"work of adhesion": {"bar": "missed, with an error in a change of 0.73 J/m² where at most 0.45 was allowed, and 73% of signs right where 80% were needed", "least_change_taken_as_resolved": "0.8 J/m²"}}, "failed": {"a work of adhesion's change between two substrates": "an error in a change of 0.68 J/m², against a bar of 0.45 and 0.60 for predicting no change"}}, "warnings": ["A barrier below about 1 eV may be no barrier at all, since r²SCAN's Fermi level stops near its own conduction edge, which lies up to 0.8 eV below HSE06's.", "There is no Hubbard U, and no spin unless the metal is a magnet, so electrons that pass to the oxide's cations are poorly described."], "work_of_adhesion_J_per_m2": 1.02, "work_to_part_J_per_m2": 1.02, "work_to_part_before_sides_relax_J_per_m2": 1.56, "work_to_part_by_PET_MAD_J_per_m2": 0.69, "given_back_as_sides_relax_J_per_m2": {"film": 0.09, "ceramic": 0.45}, "contact_angle_degrees": 130, "metal_surface_energy_J_per_m2": 2.91, "ceramic_surface_energy_mean_of_both_faces_J_per_m2": 1.07, "first_layer_above_highest_ceramic_atom_angstrom": 1.81, "first_layer_to_nearest_ceramic_atom": {"Ir–O": {"least_angstrom": 2.03, "mean_angstrom": 2.64, "film_atoms": 19, "film_atoms_near_the_least": 8, "near_means_within_angstrom": 0.35}, "Ir–Y": {"least_angstrom": 2.92, "mean_angstrom": 3.62, "film_atoms": 19, "film_atoms_near_the_least": 4, "near_means_within_angstrom": 0.35}, "Ir–V": {"least_angstrom": 2.75, "mean_angstrom": 3.47, "film_atoms": 19, "film_atoms_near_the_least": 6, "near_means_within_angstrom": 0.35}}, "in_the_top_angstrom_of_a_cell_of_the_bare_face": "2 O and 1 V", "area_angstrom2": 126.0, "film_principal_strains": [0.0614, -0.0183], "angle_as_laid_between_film_shortest_in_plane_bond_and_face_shortest_repeat_degrees": 23.6, "k_mesh": [3, 3, 1], "electron_barrier_with_HSE06_edges_eV": 0.72, "ceramic_HSE06_gap_on_its_mesh_eV": 4.5, "barrier_range_over_the_middle_atoms_eV": 0.44, "barrier_definition": "The bulk's HSE06 conduction edge, lined up on the electrostatic potential at the slab's middle atoms, less the slab's r²SCAN+rVV10 Fermi level. The range is the span of those atoms' line-ups. That span is between single sites of a thin, relaxed slab, and isn't the mean's error. In 173 test designs the innermost atoms alone moved the mean by at most about 0.25 eV.", "bulk_HSE06_and_r2SCAN_edges_seconds_on_16_CPUs": 278, "crystals": ["YVO₄ is indexed in I41/amd, with a = 7.105 Å, c = 6.272 Å, as DFT relaxed it. It started from the Crystallography Open Database's entry 9009764, which PET-MAD relaxed first."], "structure_relaxed_by_PET_MAD": {"cell_angstrom": [[11.844, 0.0, 0.0], [-5.202, 10.641, 0.0], [0.0, 0.0, 28.978]], "elements": ["O", "O", "O", "O", "O", "O", "O", "O", "Y", "Y", "Y", "Y", "V", "V", "V", "V", "O", "O", "O", "O", "O", "O", "O", "O", "O", "O", "O", "O", "O", "O", "O", "O", "Y", "Y", "Y", "Y", "V", "V", "V", "V", "O", "O", "O", "O", "O", "O", "O", "O", "O", "O", "O", "O", "O", "O", "O", "O", "Y", "Y", "Y", "Y", "V", "V", "V", "V", "O", "O", "O", "O", "O", "O", "O", "O", "O", "O", "O", "O", "O", "O", "O", "O", "Y", "Y", "Y", "Y", "V", "V", "V", "V", "O", "O", "O", "O", "O", "O", "O", "O", "Ir", "Ir", "Ir", "Ir", "Ir", "Ir", "Ir", "Ir", "Ir", "Ir", "Ir", "Ir", "Ir", "Ir", "Ir", "Ir", "Ir", "Ir", "Ir", "Ir", "Ir", "Ir", "Ir", "Ir", "Ir", "Ir", "Ir", "Ir", "Ir", "Ir", "Ir", "Ir", "Ir", "Ir", "Ir", "Ir", "Ir", "Ir", "Ir", "Ir", "Ir", "Ir", "Ir", "Ir", "Ir", "Ir", "Ir", "Ir", "Ir", "Ir", "Ir", "Ir", "Ir", "Ir", "Ir", "Ir", "Ir", "Ir", "Ir", "Ir", "Ir", "Ir", "Ir", "Ir", "Ir", "Ir", "Ir", "Ir", "Ir", "Ir", "Ir", "Ir", "Ir", "Ir", "Ir", "Ir"], "positions_angstrom": [[2.979, 1.452, 5.5], [0.378, 6.772, 5.5], [8.901, 1.452, 5.5], [6.3, 6.772, 5.5], [0.339, 3.871, 5.501], [-2.262, 9.192, 5.501], [6.261, 3.871, 5.501], [3.66, 9.192, 5.501], [10.542, 2.661, 6.578], [7.941, 7.982, 6.578], [4.62, 2.661, 6.578], [2.019, 7.982, 6.578], [2.958, 0.002, 6.372], [0.357, 5.322, 6.372], [8.88, 0.002, 6.372], [6.279, 5.322, 6.372], [4.383, 0.364, 7.326], [1.782, 5.684, 7.326], [10.305, 0.364, 7.326], [7.704, 5.684, 7.326], [-1.069, 4.96, 7.323], [-3.67, 10.28, 7.323], [4.853, 4.96, 7.323], [2.252, 10.28, 7.323], [0.273, 2.24, 8.087], [-2.328, 7.56, 8.087], [6.195, 2.24, 8.087], [3.594, 7.56, 8.087], [3.044, 3.082, 8.085], [0.442, 8.402, 8.085], [8.966, 3.082, 8.085], [6.364, 8.402, 8.085], [11.842, 0.0, 8.95], [9.241, 5.32, 8.95], [5.92, 0.0, 8.95], [3.319, 5.32, 8.95], [1.659, 2.66, 9.0], [-0.942, 7.98, 9.0], [7.581, 2.66, 9.0], [4.98, 7.98, 9.0], [1.87, 1.245, 9.915], [-0.731, 6.565, 9.915], [7.792, 1.245, 9.915], [5.191, 6.565, 9.915], [1.451, 4.076, 9.915], [-1.15, 9.396, 9.915], [7.373, 4.076, 9.915], [4.772, 9.396, 9.915], [-1.51, 4.094, 10.553], [-4.106, 9.389, 10.652], [4.398, 4.08, 10.632], [1.811, 9.386, 10.581], [4.846, 1.242, 10.631], [2.225, 6.57, 10.586], [10.758, 1.232, 10.552], [8.147, 6.573, 10.659], [2.97, -0.012, 11.544], [0.345, 5.321, 11.484], [8.891, -0.004, 11.471], [6.272, 5.331, 11.546], [10.544, 2.662, 11.44], [7.938, 7.983, 11.583], [4.623, 2.661, 11.537], [2.016, 7.979, 11.504], [0.061, 3.114, 12.363], [-2.517, 8.44, 12.5], [5.985, 3.153, 12.462], [3.394, 8.428, 12.424], [3.261, 2.169, 12.462], [0.636, 7.527, 12.422], [9.177, 2.214, 12.35], [6.542, 7.532, 12.489], [1.95, 4.837, 13.055], [-0.606, 10.2, 13.294], [7.917, 4.897, 13.21], [5.175, 10.268, 13.24], [1.32, 0.434, 13.198], [-1.149, 5.706, 13.272], [7.306, 0.468, 13.047], [4.657, 5.762, 13.3], [1.598, 2.656, 13.887], [-0.894, 7.96, 13.981], [7.648, 2.663, 13.881], [4.917, 8.004, 13.98], [11.769, 0.069, 14.156], [9.299, 5.264, 14.187], [6.05, -0.009, 14.125], [3.209, 5.31, 14.13], [3.248, 3.767, 15.0], [1.31, 9.139, 14.825], [9.464, 3.629, 14.87], [6.798, 9.127, 14.864], [-0.246, 1.699, 14.85], [-2.803, 6.847, 14.898], [6.023, 1.55, 14.971], [2.739, 6.785, 14.852], [16.359, 5.522, 17.018], [9.153, 6.099, 16.832], [6.658, 7.047, 16.994], [4.361, 8.33, 17.002], [13.909, 6.588, 16.881], [11.448, 7.714, 16.977], [9.145, 8.953, 17.023], [6.626, 9.836, 16.804], [4.218, 11.092, 16.96], [1.753, 12.133, 16.875], [13.712, 9.326, 16.867], [11.309, 10.509, 16.998], [8.967, 11.642, 16.98], [6.516, 12.685, 16.872], [9.309, 3.281, 16.893], [6.846, 4.352, 16.962], [11.222, 13.318, 17.029], [14.001, 3.761, 16.888], [11.633, 4.986, 16.953], [17.174, 4.164, 19.152], [10.026, 4.746, 19.073], [7.637, 5.829, 19.114], [5.185, 6.964, 19.16], [14.728, 5.26, 19.119], [12.371, 6.403, 19.098], [9.905, 7.493, 19.135], [7.489, 8.623, 19.118], [5.099, 9.786, 19.11], [2.632, 10.849, 19.055], [14.595, 8.096, 19.1], [12.195, 9.191, 19.139], [9.774, 10.318, 19.165], [7.322, 11.382, 19.073], [4.976, 12.623, 19.059], [7.737, 2.969, 19.049], [12.072, 12.007, 19.135], [9.646, 13.112, 19.132], [12.454, 3.561, 19.027], [6.151, 2.808, 21.264], [10.864, 3.368, 21.264], [8.447, 4.488, 21.264], [6.029, 5.609, 21.264], [15.578, 3.928, 21.264], [13.16, 5.049, 21.264], [10.742, 6.169, 21.264], [8.324, 7.289, 21.264], [5.907, 8.409, 21.264], [3.489, 9.529, 21.264], [15.455, 6.729, 21.264], [13.038, 7.849, 21.264], [10.62, 8.969, 21.264], [8.202, 10.089, 21.264], [5.784, 11.209, 21.264], [3.367, 12.329, 21.264], [12.915, 10.649, 21.264], [10.498, 11.769, 21.264], [8.08, 12.889, 21.264], [16.302, 5.422, 23.478], [9.171, 5.982, 23.478], [6.753, 7.102, 23.478], [4.336, 8.222, 23.478], [13.884, 6.542, 23.478], [11.466, 7.662, 23.478], [9.049, 8.782, 23.478], [6.631, 9.902, 23.478], [4.213, 11.022, 23.478], [1.796, 12.142, 23.478], [13.762, 9.342, 23.478], [11.344, 10.462, 23.478], [8.926, 11.582, 23.478], [6.509, 12.702, 23.478], [9.293, 3.182, 23.478], [6.876, 4.302, 23.478], [11.222, 13.262, 23.478], [14.006, 3.742, 23.478], [11.589, 4.862, 23.478]]}, "structure_relaxed_by_DFT": {"cell_angstrom": [[11.844, 0.0, 0.0], [-5.202, 10.641, 0.0], [0.0, 0.0, 28.978]], "elements": ["O", "O", "O", "O", "O", "O", "O", "O", "Y", "Y", "Y", "Y", "V", "V", "V", "V", "O", "O", "O", "O", "O", "O", "O", "O", "O", "O", "O", "O", "O", "O", "O", "O", "Y", "Y", "Y", "Y", "V", "V", "V", "V", "O", "O", "O", "O", "O", "O", "O", "O", "O", "O", "O", "O", "O", "O", "O", "O", "Y", "Y", "Y", "Y", "V", "V", "V", "V", "O", "O", "O", "O", "O", "O", "O", "O", "O", "O", "O", "O", "O", "O", "O", "O", "Y", "Y", "Y", "Y", "V", "V", "V", "V", "O", "O", "O", "O", "O", "O", "O", "O", "Ir", "Ir", "Ir", "Ir", "Ir", "Ir", "Ir", "Ir", "Ir", "Ir", "Ir", "Ir", "Ir", "Ir", "Ir", "Ir", "Ir", "Ir", "Ir", "Ir", "Ir", "Ir", "Ir", "Ir", "Ir", "Ir", "Ir", "Ir", "Ir", "Ir", "Ir", "Ir", "Ir", "Ir", "Ir", "Ir", "Ir", "Ir", "Ir", "Ir", "Ir", "Ir", "Ir", "Ir", "Ir", "Ir", "Ir", "Ir", "Ir", "Ir", "Ir", "Ir", "Ir", "Ir", "Ir", "Ir", "Ir", "Ir", "Ir", "Ir", "Ir", "Ir", "Ir", "Ir", "Ir", "Ir", "Ir", "Ir", "Ir", "Ir", "Ir", "Ir", "Ir", "Ir", "Ir", "Ir"], "positions_angstrom": [[2.979, 1.452, 5.5], [0.378, 6.772, 5.5], [8.901, 1.452, 5.5], [6.3, 6.772, 5.5], [0.339, 3.871, 5.501], [-2.262, 9.192, 5.501], [6.261, 3.871, 5.501], [3.66, 9.192, 5.501], [10.542, 2.661, 6.578], [7.941, 7.982, 6.578], [4.62, 2.661, 6.578], [2.019, 7.982, 6.578], [2.958, 0.002, 6.372], [0.357, 5.322, 6.372], [8.88, 0.002, 6.372], [6.279, 5.322, 6.372], [4.383, 0.364, 7.326], [1.782, 5.684, 7.326], [10.305, 0.364, 7.326], [7.704, 5.684, 7.326], [-1.069, 4.96, 7.323], [-3.67, 10.28, 7.323], [4.853, 4.96, 7.323], [2.252, 10.28, 7.323], [0.273, 2.24, 8.087], [-2.328, 7.56, 8.087], [6.195, 2.24, 8.087], [3.594, 7.56, 8.087], [3.044, 3.082, 8.085], [0.442, 8.402, 8.085], [8.966, 3.082, 8.085], [6.364, 8.402, 8.085], [11.842, 0.0, 8.95], [9.241, 5.32, 8.95], [5.92, 0.0, 8.95], [3.319, 5.32, 8.95], [1.659, 2.66, 9.0], [-0.942, 7.98, 9.0], [7.581, 2.66, 9.0], [4.98, 7.98, 9.0], [1.87, 1.245, 9.915], [-0.731, 6.565, 9.915], [7.792, 1.245, 9.915], [5.191, 6.565, 9.915], [1.451, 4.076, 9.915], [-1.15, 9.396, 9.915], [7.373, 4.076, 9.915], [4.772, 9.396, 9.915], [-1.497, 4.096, 10.512], [-4.114, 9.388, 10.603], [4.385, 4.083, 10.583], [1.806, 9.382, 10.539], [4.855, 1.246, 10.573], [2.243, 6.56, 10.56], [10.756, 1.236, 10.499], [8.146, 6.577, 10.604], [2.978, -0.015, 11.548], [0.386, 5.315, 11.514], [8.881, 0.007, 11.482], [6.261, 5.34, 11.554], [10.56, 2.664, 11.399], [7.937, 7.983, 11.539], [4.625, 2.662, 11.487], [2.025, 7.979, 11.47], [0.084, 3.1, 12.309], [-2.516, 8.434, 12.444], [5.981, 3.154, 12.405], [3.399, 8.433, 12.376], [3.278, 2.166, 12.414], [0.654, 7.527, 12.385], [9.194, 2.222, 12.308], [6.545, 7.534, 12.445], [1.964, 4.794, 13.116], [-0.605, 10.204, 13.241], [7.915, 4.902, 13.119], [5.171, 10.263, 13.167], [1.328, 0.429, 13.122], [-1.14, 5.72, 13.184], [7.297, 0.503, 13.026], [4.654, 5.756, 13.283], [1.625, 2.631, 13.866], [-0.876, 7.972, 13.948], [7.658, 2.69, 13.838], [4.908, 8.006, 13.957], [11.767, 0.076, 14.069], [9.302, 5.279, 14.084], [6.027, 0.016, 14.103], [3.254, 5.297, 14.183], [3.329, 3.627, 14.956], [1.365, 9.142, 14.7], [9.499, 3.637, 14.746], [6.824, 9.134, 14.766], [-0.268, 1.722, 14.726], [-2.817, 6.861, 14.775], [6.005, 1.651, 14.868], [2.682, 6.826, 14.726], [16.363, 5.54, 16.809], [9.142, 6.151, 16.696], [6.633, 7.055, 16.82], [4.341, 8.337, 16.836], [13.903, 6.611, 16.701], [11.439, 7.7, 16.82], [9.13, 8.955, 16.836], [6.602, 9.834, 16.677], [4.192, 11.076, 16.78], [1.738, 12.164, 16.717], [13.691, 9.329, 16.703], [11.278, 10.5, 16.8], [8.966, 11.642, 16.797], [6.486, 12.69, 16.724], [9.3, 3.295, 16.734], [6.831, 4.378, 16.787], [11.175, 13.323, 16.811], [13.967, 3.773, 16.714], [11.607, 4.974, 16.777], [17.122, 4.114, 18.966], [10.005, 4.726, 18.896], [7.612, 5.829, 18.941], [5.161, 6.965, 18.983], [14.72, 5.265, 18.924], [12.339, 6.383, 18.92], [9.877, 7.487, 18.961], [7.468, 8.605, 18.94], [5.083, 9.8, 18.931], [2.596, 10.832, 18.876], [14.559, 8.055, 18.929], [12.183, 9.202, 18.946], [9.741, 10.286, 18.994], [7.312, 11.389, 18.9], [4.931, 12.582, 18.888], [7.707, 2.991, 18.874], [12.036, 11.996, 18.93], [9.631, 13.107, 18.948], [12.423, 3.564, 18.859], [6.123, 2.791, 21.08], [10.836, 3.351, 21.08], [8.418, 4.471, 21.08], [6.001, 5.591, 21.08], [15.549, 3.911, 21.08], [13.132, 5.031, 21.08], [10.714, 6.151, 21.08], [8.296, 7.272, 21.08], [5.878, 8.392, 21.08], [3.461, 9.512, 21.08], [15.427, 6.712, 21.08], [13.009, 7.832, 21.08], [10.592, 8.952, 21.08], [8.174, 10.072, 21.08], [5.756, 11.192, 21.08], [3.338, 12.312, 21.08], [12.887, 10.632, 21.08], [10.469, 11.752, 21.08], [8.052, 12.872, 21.08], [16.274, 5.405, 23.294], [9.143, 5.965, 23.294], [6.725, 7.085, 23.294], [4.307, 8.205, 23.294], [13.856, 6.525, 23.294], [11.438, 7.645, 23.294], [9.02, 8.765, 23.294], [6.603, 9.885, 23.294], [4.185, 11.005, 23.294], [1.767, 12.125, 23.294], [13.734, 9.325, 23.294], [11.316, 10.445, 23.294], [8.898, 11.565, 23.294], [6.48, 12.685, 23.294], [9.265, 3.165, 23.294], [6.847, 4.285, 23.294], [11.194, 13.245, 23.294], [13.978, 3.725, 23.294], [11.56, 4.845, 23.294]]}, "run_times": ["search of a film's placings with PET-MAD (172 atoms): 183 s on 16 vCPUs (AMD EPYC).", "r²SCAN+rVV10 relaxation of a slab, 5 runs (76 to 172 atoms): 119 to 1,109 s each on 16 vCPUs (AMD EPYC, Intel Xeon).", "r²SCAN+rVV10 levels of a slab (172 atoms): 226 s on 16 vCPUs (AMD EPYC)."]}